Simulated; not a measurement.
{"material": "amorphous Ta₀.₆Al₀.₄O₂.₁ on Si", "family": "amorphous insulators on silicon, germanium and other cubic channels", "design": {"channel": "Si", "host": "Ta", "guest": "Al", "share": 0.4, "nitrogen": 0}, "what": "one periodic stack of amorphous Ta₀.₆Al₀.₄O₂.₁ and Si(001), with two interfaces", "formula": "Al15Ta23O96Si88", "method": "A stack is periodic, with two abrupt interfaces on Si(001), and has no native oxide, interlayer, hydrogen or fixed charge. The insulator has just enough extra anions to take the electrons of the faces' cut bonds. The insulator was melted and quenched between the faces by the learned potential PET-MAD, with every mass set to 25 u, under restraints that keep the channel whole, its back bonds free of anions, the anions apart and the film unpolarised. Then r²SCAN relaxed it for up to about eight steps at one k-point, with the channel's inner planes held, and lined up the two sides by the potentials at their atoms. The insulator's edges are medians over 6 cells of the glass alone, which PET-MAD quenched and r²SCAN relaxed. They are from PBE0 with 1/ε∞ of exact exchange, in one snapshot of PET-MAD's zero-point and 300 K vibrations. The channel's edges are HSE06's at r²SCAN's lattice, with the valence edge raised as spin–orbit coupling raises r²SCAN's. The code is our DFT code, but for the channel's lattice and spin–orbit shift and the glass's ε∞, which are VASP's.", "check_against_measurements": {"summary": "This method failed its check, against internal photoemission from one group on 12 channels and photoemission from seven groups on silicon. Between channels, a change in the insulator's conduction edge over the channel's valence edge was 0.68 eV off (root mean square), where 0.5 was allowed and predicting no change gives 0.70. A change of insulator was 0.69 eV off for electrons, against 0.64, and 0.87 for holes, against 0.92. Without silica, both were about twice as far off as predicting no change. Against internal photoemission, the conduction edges of insulators other than silica lay 0.5 eV too low on silicon, on average, and 0.5 eV too high on germanium. Barriers for holes were 0.7 eV too high on average, and Al₂O₃'s and HfO₂'s on silicon 0.9 to 2.3 eV too high. Nine of the alloy channels weren't compared, SiGe among them. The channel's gap, which the barrier for electrons subtracts, is unchecked, as are the density, the permittivity and the bonds.", "properties": {}}, "caveats": ["The potential feels no long-range field, and it sets where the ions near the interface end up, and so the interface's dipole. Melting eight pairs again in r²SCAN moved their mean barriers by up to 0.7 eV, and the standard errors leave that out.", "A stack has a gap if r²SCAN gives it over 0.3 eV at its one k-point. The others are averaged in, and the mean is unsound if they are the majority.", "By our own rule, a cell is partly crystallised if its cations' strongest Bragg peak is over half a perfect crystal's. Glassy ones have 0.15 to 0.4 of it, and some lie between.", "The hybrid's gaps of these glasses can miss those of real films by about 2 eV either way. Silica's is 9.9 eV against a measured 8.9 (Afanas'ev and Stesmans, 2000)."], "against_photoemission": "This very pair wasn't compared. In the check's Ta₂O₅ on Si, the barrier for holes is 0.53 eV above one group's measured value. This design may miss by another amount.", "this_stack": {"electron_barrier_ev": 0.964, "hole_barrier_ev": 4.284, "r2scan_gap_at_one_k_point_ev": 1.065}, "mean_of_all_stacks": {"electron_barrier_ev": 0.922, "hole_barrier_ev": 4.327, "percent_with_a_gap": 100.0}, "partly_crystallised": false, "strongest_bragg_peak_of_the_cations": 0.223, "mean_atom_of_the_channel_faces": {"bonds_to_insulator_anions": 2.0, "bonds_to_insulator_cations": 0.0, "bonds_along_the_face": 0.0, "share_with_under_four_bonds": 0.0}, "largest_force_left_ev_angstrom": 0.082, "quench_ps": 13.8, "structure_from_learned_potential": {"lattice_angstrom": [[10.88, 0.0, 0.0], [0.0, 10.88, 0.0], [0.0, 0.0, 33.649]], "sites_fractional": [["Si", 0.9804, 0.9801, 0.4077], ["Si", 0.2676, 0.2764, 0.4], ["Si", 0.03, 0.5065, 0.4025], ["Si", 0.2317, 0.7153, 0.402], ["Si", 0.5287, 0.0197, 0.4031], ["Si", 0.7331, 0.2264, 0.4019], ["Si", 0.4786, 0.4761, 0.4047], ["Si", 0.771, 0.7744, 0.4029], ["Si", 0.1295, 0.3756, 0.3585], ["Si", 0.3751, 0.1215, 0.3658], ["Si", 0.1261, 0.873, 0.3675], ["Si", 0.3787, 0.6192, 0.3625], ["Si", 0.6241, 0.3722, 0.3644], ["Si", 0.8795, 0.1214, 0.3643], ["Si", 0.6285, 0.8758, 0.3621], ["Si", 0.8755, 0.6186, 0.3671], ["Si", 0.9987, 0.2476, 0.3229], ["Si", 0.2485, 0.9976, 0.3254], ["Si", 0.9997, 0.7486, 0.3252], ["Si", 0.2534, 0.5025, 0.3207], ["Si", 0.4977, 0.2482, 0.3238], ["Si", 0.7532, 0.0014, 0.3225], ["Si", 0.5006, 0.7501, 0.3235], ["Si", 0.7494, 0.4994, 0.3248], ["Si", 0.125, 0.125, 0.2829], ["Si", 0.375, 0.375, 0.2829], ["Si", 0.125, 0.625, 0.2829], ["Si", 0.375, 0.875, 0.2829], ["Si", 0.625, 0.125, 0.2829], ["Si", 0.875, 0.375, 0.2829], ["Si", 0.625, 0.625, 0.2829], ["Si", 0.875, 0.875, 0.2829], ["Si", 0.0, 0.0, 0.2425], ["Si", 0.25, 0.25, 0.2425], ["Si", 0.0, 0.5, 0.2425], ["Si", 0.25, 0.75, 0.2425], ["Si", 0.5, 0.0, 0.2425], ["Si", 0.75, 0.25, 0.2425], ["Si", 0.5, 0.5, 0.2425], ["Si", 0.75, 0.75, 0.2425], ["Si", 0.125, 0.375, 0.2021], ["Si", 0.375, 0.125, 0.2021], ["Si", 0.125, 0.875, 0.2021], ["Si", 0.375, 0.625, 0.2021], ["Si", 0.625, 0.375, 0.2021], ["Si", 0.875, 0.125, 0.2021], ["Si", 0.625, 0.875, 0.2021], ["Si", 0.875, 0.625, 0.2021], ["Si", 0.0, 0.25, 0.1617], ["Si", 0.25, 0.0, 0.1617], ["Si", 0.0, 0.75, 0.1617], ["Si", 0.25, 0.5, 0.1617], ["Si", 0.5, 0.25, 0.1617], ["Si", 0.75, 0.0, 0.1617], ["Si", 0.5, 0.75, 0.1617], ["Si", 0.75, 0.5, 0.1617], ["Si", 0.125, 0.125, 0.1212], ["Si", 0.375, 0.375, 0.1212], ["Si", 0.125, 0.625, 0.1212], ["Si", 0.375, 0.875, 0.1212], ["Si", 0.625, 0.125, 0.1212], ["Si", 0.875, 0.375, 0.1212], ["Si", 0.625, 0.625, 0.1212], ["Si", 0.875, 0.875, 0.1212], ["Si", 0.0041, 0.0006, 0.0808], ["Si", 0.2445, 0.2497, 0.0801], ["Si", 0.9998, 0.5009, 0.0795], ["Si", 0.2489, 0.7498, 0.08], ["Si", 0.4992, 0.0022, 0.0794], ["Si", 0.7487, 0.2478, 0.0812], ["Si", 0.5004, 0.5033, 0.0804], ["Si", 0.7455, 0.7497, 0.0795], ["Si", 0.1207, 0.3728, 0.0378], ["Si", 0.3653, 0.1222, 0.0394], ["Si", 0.1268, 0.8766, 0.039], ["Si", 0.3747, 0.6273, 0.0388], ["Si", 0.6209, 0.3705, 0.0413], ["Si", 0.877, 0.1243, 0.0415], ["Si", 0.6237, 0.8776, 0.0376], ["Si", 0.8689, 0.6215, 0.0389], ["Si", 0.9721, 0.2656, 0.9978], ["Si", 0.2651, 0.9814, 0.9944], ["Si", 0.9785, 0.7692, 0.0018], ["Si", 0.2703, 0.4784, 0.9997], ["Si", 0.4709, 0.269, 0.0022], ["Si", 0.7795, 0.9803, 0.0002], ["Si", 0.4746, 0.7753, 0.9974], ["Si", 0.7635, 0.4695, 0.9999], ["Ta", 0.9172, 0.2054, 0.8236], ["O", 0.1969, 0.6672, 0.5476], ["O", 0.8694, 0.371, 0.9861], ["O", 0.7423, 0.0484, 0.96], ["Ta", 0.3943, 0.8366, 0.6236], ["Al", 0.1958, 0.2916, 0.8444], ["Al", 0.4233, 0.5797, 0.8702], ["O", 0.2967, 0.9217, 0.5197], ["O", 0.2466, 0.4546, 0.6958], ["Ta", 0.9466, 0.4911, 0.7592], ["O", 0.9913, 0.3946, 0.7168], ["O", 0.6186, 0.4361, 0.7009], ["O", 0.0571, 0.885, 0.5267], ["O", 0.7084, 0.7405, 0.4454], ["O", 0.6773, 0.6622, 0.7094], ["O", 0.1273, 0.6142, 0.4143], ["O", 0.2219, 0.7112, 0.7364], ["Ta", 0.4733, 0.2771, 0.7914], ["Ta", 0.1141, 0.3094, 0.4875], ["Ta", 0.6111, 0.5553, 0.7583], ["O", 0.0097, 0.6178, 0.8869], ["O", 0.3106, 0.2493, 0.6652], ["O", 0.955, 0.3198, 0.5063], ["O", 0.875, 0.8755, 0.4138], ["O", 0.5639, 0.0403, 0.9017], ["O", 0.2557, 0.4943, 0.7743], ["O", 0.268, 0.5739, 0.8814], ["O", 0.8793, 0.8738, 0.988], ["O", 0.8317, 0.8662, 0.6766], ["Al", 0.6371, 0.137, 0.9363], ["O", 0.959, 0.3695, 0.7958], ["O", 0.3908, 0.6294, 0.8214], ["O", 0.2281, 0.4426, 0.604], ["O", 0.9723, 0.8916, 0.7892], ["O", 0.1913, 0.9702, 0.7698], ["O", 0.1516, 0.1596, 0.5131], ["O", 0.2183, 0.5361, 0.9585], ["O", 0.9731, 0.6929, 0.5853], ["O", 0.5331, 0.7108, 0.9574], ["O", 0.2374, 0.7822, 0.6135], ["Al", 0.9659, 0.2258, 0.7159], ["O", 0.749, 0.8666, 0.7565], ["O", 0.3632, 0.9412, 0.8538], ["O", 0.498, 0.7439, 0.4919], ["O", 0.4591, 0.5824, 0.7278], ["Ta", 0.2077, 0.5779, 0.8204], ["O", 0.9341, 0.6905, 0.7349], ["O", 0.7761, 0.4966, 0.76], ["O", 0.6631, 0.6291, 0.5344], ["O", 0.7753, 0.3052, 0.832], ["Ta", 0.2707, 0.521, 0.557], ["O", 0.6932, 0.5163, 0.9599], ["O", 0.2045, 0.0396, 0.9543], ["O", 0.7667, 0.5115, 0.4736], ["Al", 0.3048, 0.4064, 0.6484], ["O", 0.6333, 0.6122, 0.6206], ["O", 0.3405, 0.3072, 0.8238], ["O", 0.5537, 0.213, 0.8446], ["O", 0.0069, 0.4312, 0.4449], ["O", 0.8209, 0.0553, 0.827], ["Ta", 0.6477, 0.2654, 0.708], ["O", 0.0157, 0.0223, 0.4532], ["O", 0.2169, 0.7906, 0.9065], ["O", 0.63, 0.1238, 0.4143], ["O", 0.9719, 0.1961, 0.8762], ["Ta", 0.382, 0.8589, 0.4754], ["Al", 0.856, 0.6473, 0.8759], ["Al", 0.5089, 0.7559, 0.8212], ["O", 0.7695, 0.7196, 0.9149], ["Al", 0.2119, 0.8746, 0.8617], ["O", 0.1763, 0.7689, 0.821], ["O", 0.3923, 0.2858, 0.7422], ["O", 0.7008, 0.2667, 0.9108], ["Ta", 0.5565, 0.5886, 0.6687], ["O", 0.8323, 0.7493, 0.8369], ["O", 0.4893, 0.9603, 0.4457], ["Ta", 0.6603, 0.3598, 0.869], ["O", 0.492, 0.7885, 0.582], ["O", 0.985, 0.1093, 0.6778], ["O", 0.0174, 0.2011, 0.9571], ["O", 0.0524, 0.612, 0.7886], ["O", 0.244, 0.9648, 0.4494], ["O", 0.387, 0.019, 0.7094], ["O", 0.5319, 0.7027, 0.8751], ["O", 0.3711, 0.8772, 0.9833], ["Ta", 0.1431, 0.6463, 0.9209], ["Al", 0.1034, 0.1095, 0.7701], ["O", 0.1116, 0.1834, 0.8158], ["O", 0.6237, 0.6769, 0.7942], ["Ta", 0.1047, 0.1228, 0.9131], ["Al", 0.2585, 0.2996, 0.7148], ["Ta", 0.9812, 0.9445, 0.6681], ["O", 0.3714, 0.375, 0.4153], ["O", 0.5589, 0.1741, 0.6713], ["Al", 0.41, 0.1166, 0.6671], ["O", 0.0693, 0.8763, 0.7094], ["Al", 0.2983, 0.57, 0.7308], ["Al", 0.8627, 0.3889, 0.4689], ["O", 0.6087, 0.9043, 0.8294], ["O", 0.442, 0.4833, 0.6462], ["O", 0.1351, 0.4383, 0.8413], ["O", 0.183, 0.2488, 0.4395], ["O", 0.7943, 0.2762, 0.4417], ["O", 0.5239, 0.4704, 0.8908], ["O", 0.2212, 0.4199, 0.5126], ["Ta", 0.0891, 0.7968, 0.5767], ["O", 0.1098, 0.989, 0.8779], ["O", 0.1411, 0.2053, 0.7298], ["O", 0.3742, 0.376, 0.9877], ["Ta", 0.6371, 0.6242, 0.4798], ["Ta", 0.3632, 0.9683, 0.7609], ["Ta", 0.0788, 0.7784, 0.7607], ["O", 0.0424, 0.7112, 0.9626], ["Al", 0.5652, 0.6444, 0.574], ["Ta", 0.8071, 0.891, 0.8073], ["O", 0.5581, 0.4306, 0.797], ["Ta", 0.6329, 0.6251, 0.9199], ["O", 0.7486, 0.5187, 0.8763], ["O", 0.4585, 0.741, 0.6651], ["O", 0.4368, 0.8293, 0.7778], ["Ta", 0.1433, 0.995, 0.4929], ["O", 0.0376, 0.9219, 0.6158], ["O", 0.6208, 0.2139, 0.7596], ["O", 0.5251, 0.5307, 0.4472], ["Al", 0.7969, 0.7698, 0.7174], ["O", 0.9451, 0.1446, 0.7641], ["O", 0.3015, 0.7382, 0.4443], ["O", 0.2169, 0.23, 0.8926], ["O", 0.5245, 0.2025, 0.9641], ["O", 0.4356, 0.0869, 0.7939], ["O", 0.3943, 0.0064, 0.6295], ["Ta", 0.5103, 0.0306, 0.8509], ["O", 0.4355, 0.5487, 0.56], ["O", 0.8094, 0.2443, 0.6999]]}, "structure_after_r2scan": {"lattice_angstrom": [[10.88, 0.0, 0.0], [0.0, 10.88, 0.0], [0.0, 0.0, 33.649]], "sites_fractional": [["Si", 0.9804, 0.9786, 0.4078], ["Si", 0.2688, 0.2781, 0.3997], ["Si", 0.0324, 0.51, 0.4021], ["Si", 0.2325, 0.7171, 0.402], ["Si", 0.5309, 0.0219, 0.4035], ["Si", 0.7338, 0.2273, 0.4024], ["Si", 0.4784, 0.4755, 0.4047], ["Si", 0.7721, 0.7756, 0.4023], ["Si", 0.1305, 0.3771, 0.3585], ["Si", 0.3757, 0.1218, 0.3664], ["Si", 0.1275, 0.8745, 0.3678], ["Si", 0.3797, 0.6203, 0.363], ["Si", 0.6247, 0.3726, 0.3649], ["Si", 0.8802, 0.1221, 0.3651], ["Si", 0.6289, 0.8776, 0.3624], ["Si", 0.8755, 0.6187, 0.3671], ["Si", 0.9991, 0.2479, 0.323], ["Si", 0.2494, 0.9986, 0.3251], ["Si", 0.0005, 0.7494, 0.3253], ["Si", 0.2547, 0.5037, 0.3206], ["Si", 0.4982, 0.2487, 0.3239], ["Si", 0.7543, 0.0023, 0.3225], ["Si", 0.5014, 0.7508, 0.3235], ["Si", 0.7493, 0.4994, 0.3246], ["Si", 0.125, 0.125, 0.2829], ["Si", 0.375, 0.375, 0.2829], ["Si", 0.125, 0.625, 0.2829], ["Si", 0.375, 0.875, 0.2829], ["Si", 0.625, 0.125, 0.2829], ["Si", 0.875, 0.375, 0.2829], ["Si", 0.625, 0.625, 0.2829], ["Si", 0.875, 0.875, 0.2829], ["Si", 0.0, 0.0, 0.2425], ["Si", 0.25, 0.25, 0.2425], ["Si", 0.0, 0.5, 0.2425], ["Si", 0.25, 0.75, 0.2425], ["Si", 0.5, 0.0, 0.2425], ["Si", 0.75, 0.25, 0.2425], ["Si", 0.5, 0.5, 0.2425], ["Si", 0.75, 0.75, 0.2425], ["Si", 0.125, 0.375, 0.2021], ["Si", 0.375, 0.125, 0.2021], ["Si", 0.125, 0.875, 0.2021], ["Si", 0.375, 0.625, 0.2021], ["Si", 0.625, 0.375, 0.2021], ["Si", 0.875, 0.125, 0.2021], ["Si", 0.625, 0.875, 0.2021], ["Si", 0.875, 0.625, 0.2021], ["Si", 0.0, 0.25, 0.1617], ["Si", 0.25, 0.0, 0.1617], ["Si", 0.0, 0.75, 0.1617], ["Si", 0.25, 0.5, 0.1617], ["Si", 0.5, 0.25, 0.1617], ["Si", 0.75, 0.0, 0.1617], ["Si", 0.5, 0.75, 0.1617], ["Si", 0.75, 0.5, 0.1617], ["Si", 0.125, 0.125, 0.1212], ["Si", 0.375, 0.375, 0.1212], ["Si", 0.125, 0.625, 0.1212], ["Si", 0.375, 0.875, 0.1212], ["Si", 0.625, 0.125, 0.1212], ["Si", 0.875, 0.375, 0.1212], ["Si", 0.625, 0.625, 0.1212], ["Si", 0.875, 0.875, 0.1212], ["Si", 0.0033, 0.0016, 0.0814], ["Si", 0.2439, 0.2505, 0.0804], ["Si", 0.9993, 0.5017, 0.0799], ["Si", 0.2485, 0.7509, 0.0805], ["Si", 0.4988, 0.0028, 0.08], ["Si", 0.748, 0.2491, 0.0816], ["Si", 0.4998, 0.5041, 0.0809], ["Si", 0.7455, 0.7502, 0.0798], ["Si", 0.1206, 0.3751, 0.0382], ["Si", 0.3661, 0.1242, 0.0401], ["Si", 0.1265, 0.8784, 0.0397], ["Si", 0.3747, 0.6287, 0.0396], ["Si", 0.62, 0.3721, 0.042], ["Si", 0.8765, 0.126, 0.0424], ["Si", 0.6239, 0.8794, 0.0383], ["Si", 0.8698, 0.6233, 0.0391], ["Si", 0.9713, 0.2678, 0.9995], ["Si", 0.2661, 0.9827, 0.9966], ["Si", 0.9778, 0.7733, 0.003], ["Si", 0.2702, 0.4816, 0.001], ["Si", 0.4699, 0.2722, 0.0032], ["Si", 0.7786, 0.9834, 0.0016], ["Si", 0.4745, 0.7776, 0.9993], ["Si", 0.7637, 0.4708, 0.0017], ["Ta", 0.92, 0.2138, 0.8255], ["O", 0.1936, 0.6669, 0.5496], ["O", 0.868, 0.3717, 0.9869], ["O", 0.7406, 0.0522, 0.9614], ["Ta", 0.4058, 0.8474, 0.6223], ["Al", 0.2006, 0.2926, 0.8465], ["Al", 0.4282, 0.5895, 0.8716], ["O", 0.2953, 0.9185, 0.5205], ["O", 0.2501, 0.4604, 0.6978], ["Ta", 0.9487, 0.4982, 0.7611], ["O", 0.9954, 0.4009, 0.7194], ["O", 0.6223, 0.4461, 0.7008], ["O", 0.057, 0.893, 0.5301], ["O", 0.7061, 0.7419, 0.4447], ["O", 0.6805, 0.6716, 0.711], ["O", 0.1271, 0.6183, 0.4154], ["O", 0.2241, 0.7155, 0.7394], ["Ta", 0.4781, 0.2822, 0.7915], ["Ta", 0.1165, 0.3128, 0.4869], ["Ta", 0.6136, 0.5633, 0.7589], ["O", 0.0152, 0.623, 0.8869], ["O", 0.3154, 0.2573, 0.6657], ["O", 0.9583, 0.3242, 0.5062], ["O", 0.8766, 0.8734, 0.4156], ["O", 0.5658, 0.0479, 0.902], ["O", 0.2632, 0.4995, 0.7769], ["O", 0.273, 0.5814, 0.8824], ["O", 0.8792, 0.8779, 0.9889], ["O", 0.8388, 0.8705, 0.6788], ["Al", 0.6373, 0.1425, 0.9377], ["O", 0.9616, 0.3805, 0.7987], ["O", 0.3943, 0.6395, 0.8229], ["O", 0.2309, 0.4486, 0.605], ["O", 0.9776, 0.9005, 0.7916], ["O", 0.2004, 0.981, 0.7726], ["O", 0.1537, 0.1621, 0.5129], ["O", 0.2182, 0.542, 0.9597], ["O", 0.9769, 0.7052, 0.5894], ["O", 0.5337, 0.7152, 0.9584], ["O", 0.2508, 0.7888, 0.613], ["Al", 0.9702, 0.2326, 0.7172], ["O", 0.7528, 0.8756, 0.7587], ["O", 0.3628, 0.9525, 0.8544], ["O", 0.4976, 0.7436, 0.4927], ["O", 0.4619, 0.5915, 0.7291], ["Ta", 0.2122, 0.5831, 0.8228], ["O", 0.9348, 0.6977, 0.7386], ["O", 0.7773, 0.5001, 0.7607], ["O", 0.6675, 0.63, 0.5339], ["O", 0.7772, 0.3136, 0.8332], ["Ta", 0.2736, 0.5232, 0.5573], ["O", 0.6934, 0.519, 0.9611], ["O", 0.2064, 0.0419, 0.9559], ["O", 0.7692, 0.5133, 0.4733], ["Al", 0.3065, 0.4159, 0.6494], ["O", 0.6363, 0.6166, 0.6204], ["O", 0.3429, 0.3006, 0.8236], ["O", 0.5585, 0.2205, 0.8451], ["O", 0.0093, 0.4344, 0.4447], ["O", 0.8232, 0.0633, 0.8289], ["Ta", 0.6539, 0.2757, 0.7075], ["O", 0.0163, 0.0199, 0.4537], ["O", 0.2213, 0.7968, 0.9078], ["O", 0.6299, 0.1268, 0.416], ["O", 0.9751, 0.2059, 0.8774], ["Ta", 0.3841, 0.8602, 0.4755], ["Al", 0.86, 0.6533, 0.878], ["Al", 0.5154, 0.7636, 0.8223], ["O", 0.7757, 0.7229, 0.9177], ["Al", 0.213, 0.8825, 0.8635], ["O", 0.1777, 0.7753, 0.823], ["O", 0.3976, 0.2906, 0.7424], ["O", 0.7026, 0.2716, 0.9121], ["Ta", 0.5613, 0.6004, 0.6687], ["O", 0.8364, 0.7592, 0.8397], ["O", 0.4927, 0.9604, 0.4462], ["Ta", 0.6632, 0.3666, 0.8707], ["O", 0.5055, 0.7974, 0.5819], ["O", 0.99, 0.1134, 0.6806], ["O", 0.0175, 0.2049, 0.9581], ["O", 0.0562, 0.6165, 0.7911], ["O", 0.2479, 0.9716, 0.4507], ["O", 0.39, 0.0286, 0.7092], ["O", 0.5383, 0.7099, 0.8758], ["O", 0.3715, 0.879, 0.9844], ["Ta", 0.1449, 0.6536, 0.9226], ["Al", 0.1072, 0.1164, 0.7715], ["O", 0.1128, 0.1897, 0.8174], ["O", 0.6296, 0.682, 0.7957], ["Ta", 0.1079, 0.1261, 0.9156], ["Al", 0.2633, 0.3045, 0.7152], ["Ta", 0.9886, 0.949, 0.6706], ["O", 0.3718, 0.3751, 0.4168], ["O", 0.564, 0.1836, 0.6715], ["Al", 0.4159, 0.1247, 0.6668], ["O", 0.0736, 0.8831, 0.7133], ["Al", 0.3017, 0.5751, 0.733], ["Al", 0.8659, 0.3912, 0.4683], ["O", 0.6124, 0.9106, 0.8308], ["O", 0.4411, 0.4975, 0.6487], ["O", 0.1436, 0.4407, 0.8432], ["O", 0.1832, 0.2493, 0.4392], ["O", 0.7966, 0.2775, 0.4421], ["O", 0.5274, 0.4777, 0.8916], ["O", 0.2243, 0.4197, 0.5139], ["Ta", 0.0959, 0.8028, 0.5778], ["O", 0.1078, 0.9942, 0.8793], ["O", 0.1459, 0.212, 0.7313], ["O", 0.3733, 0.3794, 0.9883], ["Ta", 0.6388, 0.6246, 0.479], ["Ta", 0.3699, 0.974, 0.7605], ["Ta", 0.0815, 0.7835, 0.7637], ["O", 0.042, 0.7194, 0.9626], ["Al", 0.5693, 0.6496, 0.5727], ["Ta", 0.8111, 0.8995, 0.8095], ["O", 0.5558, 0.4392, 0.7972], ["Ta", 0.6368, 0.6311, 0.9221], ["O", 0.7533, 0.5248, 0.8779], ["O", 0.4696, 0.755, 0.665], ["O", 0.4438, 0.8359, 0.7783], ["Ta", 0.144, 0.9984, 0.4932], ["O", 0.0547, 0.9258, 0.6201], ["O", 0.6287, 0.2277, 0.7594], ["O", 0.526, 0.5304, 0.4474], ["Al", 0.7999, 0.7784, 0.7197], ["O", 0.9488, 0.1538, 0.7656], ["O", 0.3017, 0.742, 0.4444], ["O", 0.2209, 0.2321, 0.8946], ["O", 0.5225, 0.2071, 0.9644], ["O", 0.4483, 0.0901, 0.7929], ["O", 0.4044, 0.0173, 0.6285], ["Ta", 0.5124, 0.0381, 0.8516], ["O", 0.4379, 0.5547, 0.5616], ["O", 0.8156, 0.2541, 0.6998]]}, "definitions": "The barrier for holes is the channel's valence edge less the insulator's, and that for electrons is the insulator's conduction edge less the channel's. By our own rule, the glass's valence edge passes over one filled level for every 20 anions, which in oxides usually puts it 0.2 to 0.7 eV under the highest, and with nitrogen can put it further. Its conduction edge passes over up to as many empty levels that are spread over fewer than ten atoms.", "run_times": ["r²SCAN and HSE06 on the channel's crystal in our DFT code (8 atoms): 26 s on 16 vCPUs (Intel Xeon).", "melt, quench and vibrations of the glass with PET-MAD, 6 runs (105 atoms): 1,544 to 1,998 s each on 4 vCPUs (AMD EPYC, Intel Xeon).", "r²SCAN relaxation of the glass in our DFT code, 6 runs (105 atoms): 143 to 488 s each on 16 vCPUs (AMD EPYC).", "levels of the glass in our DFT code, once with HSE06 and twice with dielectric-dependent PBE0, 6 runs (105 atoms): 181 to 343 s each on 16 vCPUs (AMD EPYC).", "melt and quench of the insulator on the channel with PET-MAD, 10 runs (222 atoms): 1,376 to 5,538 s each on 16 vCPUs (AMD EPYC).", "r²SCAN relaxation of the stack in our DFT code, 10 runs (222 atoms): 93 to 482 s each on 16 vCPUs (AMD EPYC, Intel Xeon)."]}